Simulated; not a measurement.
{"title": "A matched pair for the selective deposition of Mo: Mo(CO)₆, with EtOH as the inhibitor, on Mo(110) and on Si₃N₄", "precursor": "Mo(CO)₆ [hexacarbonylmolybdenum]", "inhibitor": "EtOH [ethanol]", "co-reactant": "H₂ [hydrogen]", "series": ["Selective deposition: each precursor, after EtOH [ethanol], on two surfaces. The first is bare Mo(110), and the second is amorphous Si₃N₄ with 4.3 NH₂ and 4.3 NH per nm²", "Selective deposition: Mo(CO)₆ [hexacarbonylmolybdenum], after each inhibitor, on two surfaces. The first is bare Mo(110), and the second is amorphous Si₃N₄ with 4.3 NH₂ and 4.3 NH per nm²"], "method": "Plane-wave PAW DFT, on periodic slabs. Learned potentials quenched any glass and proposed the poses and paths, and r²SCAN+rVV10 refined the lowest, so it gives the structures, bond lengths and charges. The other functionals' energies are single points on those structures, with hybrids only where the slab has a gap. A lower pose or path may exist, and only a few sorts of first reaction were searched. On a layer those were up to three sorts at what is left of the surface, and one attack on the inhibitor.", "known_errors": "Such calculations failed our test of whether they predict a measured selectivity. A kinetic rule, which we fixed beforehand, turned their energies into a call of growth on one surface, on the other, or with no selectivity. It was right for 22 of 50 published cases (44%), where always saying “no selectivity” is right for 25. Of the 25 selective cases it got 6 and had 3 backwards, and it called 9 of the other 25 selective. Where all the functionals agreed it was right for 19 of 38. On 24 further cases it got 11, as does that same guess. This tests the slabs, the energies and that rule together, and says nothing of any one energy's accuracy. The simpler comparisons of rates that are given here weren't tested themselves, and neither they nor the methods' agreement should be read as a forecast of whether or where a film grows. Each surface is one small, ideal patch, which is taken to stay as it is. A rate is that of the most reactive site that was found, however scarce, so a face with few such sites can seem as reactive as one with many. Steps, grain boundaries, dirt, later reactions, the precursor's decomposition in the gas and the growth of nuclei are left out, so a ratio of first steps' rates isn't a film's selectivity. This method's transition states missed our check against measurements: r²SCAN+rVV10 put 18 of 19, mostly of small molecules on silicon and metals, lower against the gas than experiments do, and was off by 0.38 eV on average (76% of their mean size, or 3.7 decades in a rate at 250 °C), and rev-vdW-DF2 by 0.30 eV (59%). A second check judged r²SCAN+rVV10's mean errors by pass marks that we fixed beforehand. Its measurements are mostly of small molecules, and its desorptions mostly of weakly bound ones, near 200 K. The 55 free-energy barriers to desorption from metals were 22% off, mostly too high, which passes, but is no better than guessing one value for all (rev-vdW-DF2 was 30% off, mostly too low, and misses). Without Au and Ag r²SCAN+rVV10's error is 32%, which would miss. The 31 on bare oxides and graphite were 18% off, which passes (rev-vdW-DF2 was 29% off, and misses). The 20 prefactors of desorption were 1.5 decades off, mostly too high, which only just passes, but is no better than guessing one value for all. The 16 free-energy barriers to a first reaction on metals were 26% off, mostly too low, which misses (rev-vdW-DF2 was 26% off, mostly too low, and misses). The 14 free-energy barriers to a layer's decomposition on metals were 51% off, mostly too high, which misses, and is no better than guessing one value for all (rev-vdW-DF2 was 50% off, and misses). The worst was four times too high, in a perfect layer that left its fragments no free site, and 3 more layers gave no value. The 10 chances that a precursor reacts at a collision were 4.2 decades off, too high in 8, which misses, and is no better than guessing one value for all (rev-vdW-DF2 was 4.0 decades off, too high in 8, and misses). About half of those references are our estimates from the dose that saturates a face, whereas the calculation is for its best site. The 12 chances that H₂ or CH₄ reacts at a collision with a metal were 1.6 decades off, too high in 12, which passes (rev-vdW-DF2 was 1.0 decades off, too high in 10, and passes). The 43 full layers' densities were 27% off, which misses. On metals the outcome was right for 42 of 43 molecules that react on heating, and 18 of 27 that leave whole, which misses. Another 5 of its slowest cases hadn't ended. No rate was checked for a precursor of Mo, Ru or Hf, on a native oxide, or for any precursor on a layer. The Si₃N₄ slab isn't in its lowest form. The values here count from the slab as it was prepared, unless they say otherwise.", "definitions": "Energies are electronic ones, in eV, with no zero-point term. A binding energy, a top and a reaction energy count from the surface and the molecule apart, and are negative where they lie lower. A reaction's top is its highest saddle, or what stands in for one, and its products may lie higher still. Its barrier is that top above the whole molecule's bound state, as it's given. No barrier was searched between that state and the gas or a path's start, so the desorption barrier is taken as the binding's size. A reaction's values are those of the site where its path was followed, and its product may lie lower at another. A table of the fastest reaction's rates takes each method's own fastest at each temperature. But on a layer each reaction's way in from the gas was followed too, and gives the top where it's the harder step. A layer's loss counts from the intact layer, with any co-reactant apart. It's that of one of the better-held molecules, so a weaker one may go sooner, and the last ones later. A method that has no value for it is given r²SCAN+rVV10's in the fates. Those and the uptakes are a freshly dosed layer's, before any co-reactant. A star marks what is bound to the surface, and ·H a molecule or ligand that has taken up a hydrogen.", "rates": {"about": "Rates are by transition-state theory, from each named method's energies on r²SCAN+rVV10's structures, with a value for each temperature. The spread is the range of the methods' logarithms. rev-vdW-DF2 and optB88-vdW are close kin, so their agreement shows little. Gases are ideal, with their translation, rigid rotation, symmetry number and spin. Calculated vibrations are r²SCAN+rVV10's harmonic ones, of the whole molecule and of the surface's light atoms that it engages. A small imaginary one counts as real, and any under 50 cm⁻¹ is raised to that. Estimated vibrations come from a rule of ours, which turns a gas's rigid motions into soft vibrations and is fitted to calculated ones, so their prefactors are only typical ones. On 919 calculated states, most of them outside that fit, it misses the free energy's thermal part by 12% on average (about 13-fold in a rate at 280 °C), and by far more with bulky ligands, so it's shifted to match a like calculated state where there is one. For a bulky precursor that is bonded or reacting on an insulator's layer, that shift instead comes from fits of ours to how tightly its structure is held, made on about 4,000 calculated states. With each face left out in turn, they miss those states' thermal part by 5% on average (about threefold in a rate at 250 °C). They're less sure in the most crowded states, and at a top that is no saddle. On a conductor's layer the same fits are used, and are less sure, since they were made on insulators. They're corrected there by half of their mean miss on the clean face, for that precursor or else for others. Every site is taken to cover 0.2 nm², to match the calculated one, to ignore its neighbours and to trap each molecule that strikes it while it's empty. Desorption follows from that by detailed balance. “At once” marks a constant over kT/h, about 10¹³ s⁻¹, where this theory fails and no spread is given. A reaction's rate is how fast an unreacted site is converted for good, if that were its only reaction. A product can fall back until its by-product leaves, or until a further step uses it up, which is assumed to take a second. Only the time that a site spends unreacted is counted, so a rate can exceed that step's. A layer's group that leaves as a molecule counts as lost only once it's in the gas. An H atom that splits off an arriving molecule on a metal is assumed not to return. The rate includes the wait for a molecule, so it can't exceed the collisions, and methods that all reach that limit may still differ on the barrier. Tunnelling, other conformers and a weakly bound molecule's free gliding are left out, so the spread isn't the whole error. These are single steps on an ideal face, and not rates of growth.", "celsius": [150, 250, 350], "pressures_Pa": {"precursor": 10, "inhibitor": 100, "co-reactant": 100}}, "surfaces": {"Mo(110)": {"is": "bare Mo(110)", "work_function_eV": {"r²SCAN+rVV10": 4.74}}, "Si₃N₄": {"is": "amorphous Si₃N₄ with 4.3 NH₂ and 4.3 NH per nm²", "note": "This is one patch of 1.2 nm² of one glass, whose sites differ from each other and from other patches'. Its top has tetrahedra that share an edge, which may be unusually reactive.", "slab's_band_edges_from_the_vacuum_eV": {"r²SCAN+rVV10": {"highest_filled": -4.53, "lowest_empty": -0.76}, "HSE06-D3(BJ)": {"highest_filled": -5.15, "lowest_empty": -0.75}}}}, "precursor_on_the_clean_surfaces": {"Mo(110)": {"cell": "1.12 nm², 64 atoms before the gas, 3×3 k-points and 540 eV", "doubts": ["Some of these results are doubtful; see the notes after them."], "whole_molecule": {"held_by": "9 bonds between its C and the face's Mo, 4 bonds between its Mo and the face's Mo and 5 bonds between its O and the face's Mo", "shortest_distances_Å": {"its C to the face's Mo": 2.02, "its Mo to the face's Mo": 2.69, "its O to the face's Mo": 2.12}, "its_most_stretched_bond": "Mo–C, by 22%", "bader_charge_of_the_bound_molecule_e": -3.18, "binding_energy_eV": {"r²SCAN+rVV10": -5.35, "rev-vdW-DF2": -4.77, "optB88-vdW": -4.51, "spread": "0.84 eV (16%)"}, "vibrations": "calculated", "desorption": {"log10_prefactor_per_second_at_250_C": 20.0, "log10_rate_constant_per_second": {"r²SCAN+rVV10": [-44.3, -32.0, -23.7], "rev-vdW-DF2": [-37.4, -26.4, -19.0], "optB88-vdW": [-34.3, -23.9, -16.9], "spread": [10.0, 8.1, 6.8]}}}, "fastest_reaction_by_r²SCAN+rVV10_at_250_C": {"equation": "Mo(CO)₆ → Mo(CO)₅* + CO*", "doubts": ["Some of these results are doubtful; see the notes after them."], "sort": "scission of its Mo–CO bond", "lengths_at_its_top_Å": {"Mo–C, parting": 2.7}, "bader_charge_of_the_gas's_atoms_at_its_end_e": -3.06, "reaction_energy_eV": {"r²SCAN+rVV10": -5.92, "rev-vdW-DF2": -5.3, "optB88-vdW": -5.03, "spread": "0.89 eV (15%)"}, "vibrations": "calculated", "log10_prefactor_per_second_at_250_C": 12.5, "notes_on_the_results": {"doubts": ["One of its bonds parts where no saddle was located, so its saddle is that of another stage.", "Its reaction energy is that of a lower form of the product, to which no way was calculated."]}}, "notes_on_the_results": {"doubts": ["The bound molecule has a bond far longer than in the gas (Mo–C, by 22%), so it's only loosely called whole."]}}, "Si₃N₄": {"whole_molecule": {"held_by": "1 hydrogen bond between its O and the face's H", "shortest_distances_Å": {"its O to the face's H": 2.25}, "bader_charge_of_the_bound_molecule_e": -0.04, "binding_energy_eV": {"r²SCAN+rVV10": -0.55, "rev-vdW-DF2": -0.41, "optB88-vdW": -0.62, "HSE06-D3(BJ)": -0.67, "ωB97M-V": -0.6, "spread": "0.26 eV (47%)"}, "vibrations": "calculated", "desorption": {"log10_prefactor_per_second_at_250_C": 16.8, "log10_rate_constant_per_second": {"r²SCAN+rVV10": [11.6, 12.6, "at once"], "rev-vdW-DF2": ["at once", "at once", "at once"], "optB88-vdW": [10.7, 11.9, 12.7], "HSE06-D3(BJ)": [10.1, 11.4, 12.3], "ωB97M-V": [10.9, 12.1, 12.8]}}}, "fastest_reaction_by_r²SCAN+rVV10_at_250_C": {"equation": "Mo(CO)₆ → Mo(CO)₅* + CO", "sort": "loss of its CO to the gas", "lengths_at_its_top_Å": {"Mo–C, parting": 2.66, "Mo–N, forming": 2.89}, "reaction_energy_with_the_by_product_in_the_gas_eV": {"r²SCAN+rVV10": -0.04, "rev-vdW-DF2": 0.04, "optB88-vdW": -0.15, "HSE06-D3(BJ)": -0.2, "ωB97M-V": -0.19, "spread": "0.24 eV"}, "desorption_barrier_of_the_by_product_eV": {"r²SCAN+rVV10": 0.32, "rev-vdW-DF2": 0.29, "optB88-vdW": 0.37, "HSE06-D3(BJ)": 0.35, "ωB97M-V": 0.32, "spread": "0.08 eV (25%)"}, "vibrations": "calculated", "log10_prefactor_per_second_at_250_C": 12.6}, "other_reactions": [{"equation": "Mo(CO)₆ → MoC₆O₆(NH₂)*, with what it took from the face in brackets", "doubts": ["Some of these results are doubtful; see the notes after them."], "r²SCAN+rVV10": {"reaction_energy_eV": -0.6}, "notes_on_the_results": {"doubts": ["Its reaction energy is that of a lower form of the product, to which no way was calculated."]}}]}}, "inhibitor_on_the_clean_surfaces": {"Mo(110)": {"cell": "1.12 nm², 64 atoms before the gas, 3×3 k-points and 540 eV", "whole_molecule": {"held_by": "2 bonds between its O and the face's Mo", "shortest_distances_Å": {"its O to the face's Mo": 2.36}, "its_most_stretched_bond": "C–O, by 3%", "bader_charge_of_the_bound_molecule_e": -0.04, "binding_energy_eV": {"r²SCAN+rVV10": -1.08, "rev-vdW-DF2": -0.92, "optB88-vdW": -0.96, "spread": "0.16 eV (15%)"}, "vibrations": "calculated", "desorption": {"log10_prefactor_per_second_at_250_C": 16.7, "log10_rate_constant_per_second": {"r²SCAN+rVV10": [4.9, 7.1, 8.7], "rev-vdW-DF2": [6.8, 8.7, 10.0], "optB88-vdW": [6.4, 8.4, 9.7], "spread": [1.9, 1.6, 1.3]}}}, "fastest_reaction_by_r²SCAN+rVV10_at_250_C": {"equation": "EtOH → OEt* + H*, by O–H scission", "sort": "scission of its O–H bond", "lengths_at_its_top_Å": {"O–H, parting": 1.18}, "bader_charge_of_the_gas's_atoms_at_its_end_e": -1.13, "vibrations": "calculated", "log10_prefactor_per_second_at_250_C": 13.0}, "other_reactions": [{"equation": "EtOH → C₂H₅O* + H*, by C–H scission"}]}, "Si₃N₄": {"whole_molecule": {"held_by": "1 hydrogen bond between its H and the face's N and 2 hydrogen bonds between its O and the face's H", "shortest_distances_Å": {"its H to the face's N": 1.91, "its O to the face's H": 2.01}, "bader_charge_of_the_bound_molecule_e": -0.04, "binding_energy_eV": {"r²SCAN+rVV10": -0.88, "rev-vdW-DF2": -0.81, "optB88-vdW": -0.9, "HSE06-D3(BJ)": -0.88, "ωB97M-V": -0.84, "spread": "0.09 eV (10%)"}, "vibrations": "calculated", "desorption": {"log10_prefactor_per_second_at_250_C": 16.6, "log10_rate_constant_per_second": {"r²SCAN+rVV10": [7.3, 9.1, 10.3], "rev-vdW-DF2": [8.1, 9.7, 10.8], "optB88-vdW": [7.1, 8.9, 10.1], "HSE06-D3(BJ)": [7.4, 9.1, 10.3], "ωB97M-V": [7.8, 9.5, 10.6], "spread": [1.0, 0.8, 0.7]}}}, "fastest_reaction_by_r²SCAN+rVV10_at_250_C": {"equation": "EtOH → OEt* + H*, by O–H scission, opening one of the face's Si–N bonds", "doubts": ["Some of these results are doubtful; see the notes after them."], "sort": "scission of its O–H bond", "lengths_at_its_top_Å": {"O–H, parting": 1.87, "N–Si, parting": 1.9, "H–N, forming": 1.02, "O–Si, forming": 2.41}, "bader_charge_of_the_gas's_atoms_at_its_end_e": -0.49, "vibrations": "calculated", "log10_prefactor_per_second_at_250_C": 11.8, "notes_on_the_results": {"doubts": ["Its reaction energy is that of a lower form of the product, to which no way was calculated."]}}, "other_reactions": [{"equation": "NH₂* + EtOH → OEt* + NH₃", "r²SCAN+rVV10": {"reaction_energy_with_the_by_product_in_the_gas_eV": -0.73}}]}}, "inhibitor_layers": {"Mo(110)": {"form": "a layer of C₂H₅O from EtOH, held by O–Mo bonds (EtOH → C₂H₅O* + ½ H₂)", "molecules_in_the_cell": 9, "molecules_per_nm2": 5.9, "height_Å": 4.6, "bonds_to_the_face": {"O–Mo": {"for_each_molecule": 2.9, "mean_Å": 2.21}}, "share_of_the_face_hidden_from_above": 0.95, "widest_opening_from_above_Å": 1.1, "widest_opening_with_one_missing_Å": 2.2, "energy_of_adding_the_first_eV": {"r²SCAN+rVV10": -2.02, "rev-vdW-DF2": -1.87, "optB88-vdW": -1.95, "spread": "0.15 eV (7%)"}, "loss_by_heat": {"equation": "C₂H₅O* → C₂H₅* + O*", "doubts": ["Some of these results are doubtful; see the notes after them."], "reaction_energy_eV": {"r²SCAN+rVV10": -0.83, "rev-vdW-DF2": -0.69, "optB88-vdW": -0.66, "spread": "0.17 eV (20%)"}, "vibrations": "calculated and estimated", "log10_rate_of_crossing_its_top_per_molecule_per_second": {"r²SCAN+rVV10": [2.5, 4.6, 6.1], "rev-vdW-DF2": [3.3, 5.2, 6.6], "optB88-vdW": [3.4, 5.3, 6.6], "spread": [0.9, 0.7, 0.5]}, "notes_on_the_results": {"doubts": ["In C₂H₅O* → C₂H₅* + O* nothing was followed to the gas. Its products were reached by no joined path, and may still lie far above their lowest places. So the molecule may decompose nearly as fast as it crosses that top.", "Its reaction energy is that of a lower form of the product, to which no way was calculated.", "The layer is crowded, in that its weakest molecule gains 1.0 eV less than a lone one in r²SCAN+rVV10. Any one molecule's loss can relieve that, so a fast loss may only thin the layer."]}}}, "Si₃N₄": {"form": "a layer of C₂H₅O and H from EtOH, held by O–Si bonds, in which each molecule has opened one of the face's own bonds (EtOH → C₂H₅O* + H*)", "doubts": ["Some of these results are doubtful; see the notes after them."], "molecules_in_the_cell": 2, "molecules_per_nm2": 1.7, "height_Å": 3.8, "bonds_to_the_face": {"O–Si": {"for_each_molecule": 1.0, "mean_Å": 1.65}}, "share_of_the_face_hidden_from_above": 0.34, "widest_opening_from_above_Å": 6.7, "widest_opening_with_one_missing_Å": 8.9, "face's_protons_left_in_the_cell": {"N–H": 17}, "energy_of_adding_the_first_eV": {"r²SCAN+rVV10": -1.98, "rev-vdW-DF2": -1.71, "optB88-vdW": -1.88, "HSE06-D3(BJ)": -1.9, "ωB97M-V": -1.98, "spread": "0.27 eV (14%)"}, "notes_on_the_results": {"doubts": ["By r²SCAN+rVV10 this form wouldn't be taken up in 100 s at 100 Pa and then stay for a second, between 100 and 300 °C, so the layer may not form.", "The layer that we call full hides 34% of the face, not counting the face's own groups, and has an opening 6.7 Å wide. One more molecule can be added, and only our criterion on its energy stops the layer there."]}}}, "precursor_on_a_full_layer": {"Mo(110)": {"note": "These take the layer as given, though r²SCAN+rVV10 doesn't show it to stay at 150 or 250 or 350 °C.", "cell": "1.54 nm², with 160 atoms in the slab and its layer, 2×2 k-points and a cutoff of 540 eV", "not_searched": ["The products of scission of its Mo–CO bond didn't keep their bonds as DFT relaxed them."], "whole_molecule": {"held_by": "no bond or hydrogen bond, going by distances", "shortest_distances_Å": {"its C to an inhibitor's H": 2.65}, "height_of_its_Mo_above_the_undisturbed_layer's_highest_heavy_atom_Å": 3.6, "bader_charge_of_the_bound_molecule_e": -0.14, "binding_energy_eV": {"r²SCAN+rVV10": -0.39, "rev-vdW-DF2": -0.37, "optB88-vdW": -0.57, "spread": "0.20 eV (51%)"}, "vibrations": "estimated", "desorption": {"log10_rate_constant_per_second": {"r²SCAN+rVV10": ["at once", "at once", "at once"], "rev-vdW-DF2": ["at once", "at once", "at once"], "optB88-vdW": [10.9, 12.0, 12.7]}}}}, "Si₃N₄": "It wasn't calculated, since this layer isn't shown to stay at any of these temperatures, by any of the methods."}, "precursor_on_a_layer_with_one_molecule_missing": {"Mo(110)": {"note": "These take the layer as given, though r²SCAN+rVV10 doesn't show it to stay at 150 or 250 or 350 °C.", "cell": "1.54 nm², with 152 atoms in the slab and its layer, 2×2 k-points and a cutoff of 540 eV", "doubts": ["Some of these results are doubtful; see the notes after them."], "not_searched": ["The products of scission of its Mo–CO bond didn't keep their bonds as DFT relaxed them."], "whole_molecule": {"held_by": "bonding of its C to the face's Mo, bonding of its O to the face's Mo and bonding of its Mo to the face's Mo", "shortest_distances_Å": {"its C to the face's Mo": 2.05}, "height_of_its_Mo_above_the_undisturbed_layer's_highest_heavy_atom_Å": -1.2, "bader_charge_of_the_bound_molecule_e": -3.94, "binding_energy_eV": {"r²SCAN+rVV10": -3.69, "rev-vdW-DF2": -2.96, "optB88-vdW": -2.77, "spread": "0.92 eV (25%)"}, "vibrations": "estimated", "desorption": {"log10_prefactor_per_second_at_250_C": 21.0, "log10_rate_constant_per_second": {"r²SCAN+rVV10": [-22.3, -14.0, -8.4], "rev-vdW-DF2": [-13.6, -7.0, -2.5], "optB88-vdW": [-11.3, -5.1, -0.9], "spread": [11.0, 8.9, 7.5]}}}, "notes_on_the_results": {"doubts": ["It counts as whole here, but has taken so much charge from the surface that it has all but reacted.", "The search met a form of the layer that lies 0.16 eV below the one that it was given, and its energies count from that.", "The search moved inhibitors by up to 1.8 Å across the face, and the energies include that. No barrier to those moves was calculated, so the layer may block more than this shows."]}}, "Si₃N₄": "It wasn't calculated, since this layer isn't shown to stay at any of these temperatures, by any of the methods."}, "comparison": {"about": "These are calculated steps on ideal slabs, and no forecast of whether or where a film grows, even where the methods agree. A rule that we built on such steps called 22 of 50 published cases of selective deposition rightly (44%), where always saying “no selectivity” gets 25. What follows comes from the same states as the rates above. The precursor's uptake is how often an empty site gains it for at least a second. Where the bound molecule stays that long, every collision is assumed to count, less any that a calculated saddle before that state turns back. Otherwise it's the collisions times the chance of its likeliest reaction that leaves its central atom there. It has a range where a product can fall back or carry that atom off, or where the whole molecule, if it ignored its neighbours, would fill most sites but leaves within a second, as the further step that uses that state up takes a second or no time. Where r²SCAN+rVV10 has a by-product leave within that second, its calculated exit is the further step, and gives no range. By our own criterion the inhibitor stays where a lone molecule takes the layer's form within 100 s at 100 Pa, and then can't return to the gas within a second. A form that loses an H to a metal, or an acidic one to a bare metallic nitride's N or a metal's adsorbed O (whose hop to the metal is assumed), stays instead unless it's over 0.2 eV uphill in free energy, with that H adsorbed or gone as H₂ at 0.1 Pa, and always where we lack the H's energy. The layer is then taken to be complete, unless heat removes one of its molecules, or takes one over the top of a scission on a metal (other than a β hydrogen's), within a second, which may only thin it, and the precursor then has no rate. Nor has it where a form that wouldn't last crosses such a top, or loses one of two fragments other than H, sooner than it returns to the gas. Otherwise, where no form stays the surface is taken to be clean, though a few molecules may still break there, and where only another form does, whose layer wasn't calculated, the precursor has no rate. A layer is full by our own cut-off on what a further molecule gains, and a missing molecule's site is as it was before the inhibitor came. Further bonds, cross-links and reactions of a molecule's leftover ligands are left out, and only a few sorts of loss were searched. A form that has given off a by-product is assumed not to return, though on a hydroxylated oxide it might, by taking a neighbouring OH's proton.", "the_inhibitor's_fate": {"Mo(110)": {"r²SCAN+rVV10": ["thins or decomposes", "thins or decomposes", "thins or decomposes"], "rev-vdW-DF2": ["thins or decomposes", "thins or decomposes", "thins or decomposes"], "optB88-vdW": ["thins or decomposes", "thins or decomposes", "thins or decomposes"]}, "Si₃N₄": {"r²SCAN+rVV10": ["doesn't stay by the paths that were found", "doesn't stay by the paths that were found", "doesn't stay by the paths that were found"], "rev-vdW-DF2": ["doesn't stay by the paths that were found", "doesn't stay by the paths that were found", "doesn't stay by the paths that were found"], "optB88-vdW": ["doesn't stay by the paths that were found", "doesn't stay by the paths that were found", "doesn't stay by the paths that were found"], "HSE06-D3(BJ)": ["doesn't stay by the paths that were found", "doesn't stay by the paths that were found", "doesn't stay by the paths that were found"], "ωB97M-V": ["doesn't stay by the paths that were found", "doesn't stay by the paths that were found", "doesn't stay by the paths that were found"]}}, "log10_of_the_precursor's_uptake_on_Mo(110)_over_that_on_Si₃N₄": {"without the inhibitor": {"r²SCAN+rVV10": [11.8, 10.3, 9.3], "rev-vdW-DF2": [13.2, 11.5, 10.3], "optB88-vdW": [10.4, 9.2, 8.4], "spread": [2.8, 2.3, 1.9]}}, "at_250_C": {"the inhibitor": "By r²SCAN+rVV10, on Mo(110) the inhibitor thins or decomposes, and on Si₃N₄ it doesn't stay by the paths that were found. On Mo(110) heat breaks up a better-held molecule of the layer in very roughly 10^-5 s (C₂H₅O* → C₂H₅* + O*, -0.8 eV), though its fragments may rejoin. What that leaves can differ from the calculated gap. On Si₃N₄ the inhibitor would react in about 10^3.8 s, so a longer dose or a slightly lower barrier would leave some of it. ", "without the inhibitor": "By r²SCAN+rVV10, on Mo(110) the precursor binds by 5.4 eV and stays, and is assumed to be taken up at every collision, which is an upper limit, as any barrier on its way in is left out. On Mo(110) its bound state already has a bond far longer than in the gas, and so is partly reacted. On Si₃N₄ the precursor is taken up by reacting (Mo(CO)₆ → Mo(CO)₅* + CO), at about 10^-6 s⁻¹. Its calculated uptake is at least tenfold faster on Mo(110) by all 3 methods."}}, "run_times": {"about": "Measured hours of all the calculations that this pair draws on, most of which other records share. A card is a GPU.", "programs": ["dft", "dft", "PET-MAD-S 1.6.0", "simple-dftd3 1.7"], "r²SCAN+rVV10": {"core_hours": 1258.83}, "rev-vdW-DF2": {"core_hours": 155.58}, "optB88-vdW": {"core_hours": 170.45}, "HSE06-D3(BJ)": {"core_hours": 1.64, "card_hours": 0.1}, "ωB97M-V": {"core_hours": 3.97, "card_hours": 0.18}, "searches, and other runs": {"core_hours": 612.67, "card_hours": 0.22}}}